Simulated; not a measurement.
{"formula": "K2LaAcTe4", "space_group": "P2/m", "property": "refractive index and optical absorption", "method": {"name": "r²SCAN+rVV10 by independent particles, moved to HSE06's gap, without excitons, local fields, phonons or spin–orbit coupling", "program": "dft", "known_error": "In our tests on 54 crystals with direct gaps over 1.2 eV, it missed the refractive index measured below the gap by 3% on average, while Abbe numbers were about a quarter too high, and absorption near the edge was often only half the measured."}, "notes": ["If p, d or f levels of Te form a band edge, spin–orbit coupling mixes them, which can brighten a weak or forbidden transition, though not one that parity forbids, and can shrink the spread between polarisations. r²SCAN+rVV10 misplaces the f levels of La, so the transitions from or to them are unreliable.", "The onsets share the error of HSE06's gap. In our tests on 150 semiconductors to which it gave 1 to 4 eV, HSE06 missed the measured gap by 0.3 eV on average, and was up to about 1 eV too narrow in ionic ones.", "The remaining notes are on the crystal's structure and ground state.", "The gap in r²SCAN+rVV10 is typically 20 to 30% too narrow, by our tests.", "With spin–orbit coupling a gap in r²SCAN+rVV10 is usually too narrow, so it needn't be nearer the real one than the gap without."], "caution": "Some of these results are doubtful; see the notes after them.", "structure": {"cell": {"a": 8.235, "b": 4.753, "c": 8.541, "beta": 108.74}, "sites": [["K", "1a", 0, 0, 0], ["K", "1e", 0.5, 0.5, 0], ["La", "1f", 0, 0.5, 0.5], ["Ac", "1g", 0.5, 0, 0.5], ["Te", "2m", 0.2343, 0, 0.7221], ["Te", "2n", 0.2513, 0.5, 0.2738]], "relaxed_in": "r²SCAN+rVV10", "starting_structure": "a calculated one from the Alexandria database"}, "values": {"refractive_index_at_long_wavelengths": 2.4, "electronic_permittivity": 5.76, "refractive_index_at_589_nm": 2.66, "refractive_index_at_589_nm_by_polarisation": {"perpendicular to the ab plane": 2.5, "along b": 2.73, "along a": 2.73}, "birefringence_at_long_wavelengths": 0.139, "birefringence_at_589_nm": 0.225, "abbe_number": null, "onset_of_direct_absorption_at_1_per_μm_eV": 2.79, "onset_above_band_gap_eV": 0.46, "onset_of_direct_absorption_at_10_per_μm_eV": 2.91, "direct_absorption_at_589_nm_per_μm": 0, "efficiency_of_an_ideal_solar_cell_0.5_μm_thick_by_direct_absorption_percent": 6.3}, "ground_state": {"method": "r²SCAN+rVV10", "program": "dft", "energy_above_hull_meV_per_atom": 3, "magnetic_order": "none"}, "notes_on_the_results": {"notes": ["Every transition is moved up by 0.32 eV, which makes the least direct gap 2.35 eV, as in HSE06. That is also its band gap, to within 0.02 eV.", "The transition across r²SCAN+rVV10's least direct gap, at Γ, is forbidden or nearly so: its Kane energy 2|p|²/m is under 0.01 eV. The first transition at that point whose mean Kane energy is 1 eV or more lies 0.47 eV higher.", "Direct absorption that is under 1 per μm, but can still matter in a thick piece, begins at the least direct gap of 2.35 eV.", "Some polarisation reaches 1 per μm at 2.78 eV, and at 2.86 eV all of them do, a spread of 0.08 eV. The first polarisation lies along b and the last perpendicular to the ab plane, 90° apart.", "Up to 9 eV, the mean ε₂, smoothed by 0.1 eV, has peaks of 7.6 at 3.3 eV and 9.3 at 5.5 eV.", "The mean index rises by 0.3013 from 656 to 486 nm, for an Abbe number of 5.5, which doesn't count, since the crystal absorbs at or near those wavelengths.", "Sunlight (AM1.5G) offers 8.5 mA/cm² above the band gap of 2.33 eV, of which a film 500 nm thick on a mirror, with no reflection at its front, absorbs 3.4. With only the radiative loss of a perfect absorber with that gap, a film's efficiency would be 6.3%.", "Spin–orbit coupling, which is left out, narrows the least direct gap by 0.31 eV, and may move the onsets by as much. The absorption at 589 nm could then be much stronger. A solar cell's efficiency could be far from this one."]}, "run_times": {"this_property": ["HSE06 single point with band energies (8 atoms, 45 k-points, bands at 6 k-points): 27 s on 32 vCPUs (Intel Xeon).", "r²SCAN+rVV10 single point with independent-particle optics, 2 runs (8 atoms, 54 k-points): 71 s (1 k-point for the optics, 42 empty bands) and 27 min (78 empty bands, k·p interpolation between the k-points) on 4 vCPUs (Intel Xeon).", "Together these used 2.1 vCPU-hours."]}}